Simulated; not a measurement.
{"formula": "LaPtGa2Al4", "space_group": "P4/mmm", "property": "electric field gradients and quadrupole couplings", "method": {"name": "r²SCAN", "program": "dft", "known_error": "These runs use's own PAW data, which differ from the ground state's."}, "notes": ["The gradients are for atoms at rest. Vzz is the tensor's principal value of largest size. A coupling is the size of eQVzz/h, for the isotope's tabulated quadrupole moment Q (Stone, IAEA, INDC(NDS)-0833, 2021).", "Spin–orbit coupling is left out, which can move the gradients at and beside Pt. In our tests it moved some heavy elements' by next to nothing, and Bi's in Bi₂Se₃ by over half.", "We haven't compared a gradient at Pt with measurement, so the known error doesn't cover it."], "caution": "Some of these results are doubtful; see the notes after them.", "structure": {"cell": {"a": 4.288, "c": 8.216}, "sites": [["La", "1a", 0, 0, 0], ["Pt", "1b", 0, 0, 0.5], ["Ga", "2h", 0.5, 0.5, 0.1482], ["Al", "4i", 0, 0.5, 0.3321]], "relaxed_in": "r²SCAN", "starting_structure": "a calculated one from the Open Quantum Materials Database"}, "values": {"sites": {"La": {"Vzz_1e21_V_per_m2": 8.27, "asymmetry": 0.0, "isotope": "139La", "quadrupole_coupling_size_MHz": 41.2, "highest_NQR_line_MHz": 8.83}, "Pt": {"Vzz_1e21_V_per_m2": 11.0, "asymmetry": 0.0, "Vzz_axis": "along c"}, "Ga": {"Vzz_1e21_V_per_m2": -0.98, "asymmetry": 0.0, "isotope": "69Ga", "quadrupole_coupling_size_MHz": 4.03, "highest_NQR_line_MHz": 2.02}, "Al": {"Vzz_1e21_V_per_m2": 2.66, "asymmetry": 0.33, "isotope": "27Al", "quadrupole_coupling_size_MHz": 9.42, "highest_NQR_line_MHz": 2.77}}}, "ground_state": {"method": "r²SCAN", "program": "dft", "energy_above_hull_meV_per_atom": 0, "magnetic_order": "none"}, "notes_on_the_results": {"notes": ["By Löwdin's projections in the DFT code, Pt's d orbitals hold 9.02 electrons, and dxy + dx²−y² − (dxz + dyz)/2 − dz² is −0.04, with z along the axis of Vzz. These counts move charge from anions to cations, so they compare only between sites with like neighbours, and to about 0.03 electron. A positive imbalance makes Vzz more positive, but uneven p orbitals, which aren't counted, often outweigh it.", "The gradient at Pt is what is left of large parts that cancel.", "At La, Ga and Al, a coarser mesh of k-points may change the gradient by up to a quarter, or by 0.04 × 10²¹ V/m² where it is small."]}, "run_times": {"this_property": ["r²SCAN single point with electric field gradients (8 atoms, 2,700 k-points): 71 s on 4 vCPUs (Intel Xeon).", "r²SCAN single point with electric field gradients on a coarser k-mesh as a check (8 atoms, 1,210 k-points): 42 s on 4 vCPUs (Intel Xeon).", "r²SCAN single point (8 atoms, 576 k-points): 16 s on 4 vCPUs (AMD EPYC).", "Together these used 8.6 vCPU-minutes."]}}